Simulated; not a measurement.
{"formula": "Ba(IO3)2·H2O", "space_group": "C2/c", "property": "relaxed structure and ground state", "method": {"name": "LDA", "program": "dft", "in_general": "The crystal is relaxed with density functional theory in a plane-wave PAW code, using LDA, the local density approximation, with spin. DFT starts from a learned potential's guess (PET-MAD or PET-OMat) where that lies near the starting structure, and from the starting structure too where the guess goes far. A few collinear magnetic orders are tried wherever a moment survives, and the relaxation keeps the starting symmetry unless such an order lowers it. All this is at 0 K, for perfectly ordered crystals, without zero-point energy, spin–orbit coupling, a Hubbard U or long-range dispersion forces.", "caveats": ["Its PAW files were made for PBE, and in tests two programs' LDA formation energies typically differed by 0.01 eV per atom, and by 0.02 in oxides."]}, "structure": {"cell": {"a": 12.806, "b": 7.702, "c": 8.767, "beta": 131.11}, "sites": [["Ba", "4e", 0, 0.1327, 0.25], ["H", "8f", 0.0348, 0.2747, 0.8704], ["I", "8f", 0.1835, 0.4588, 0.6924], ["O", "4e", 0, 0.7959, 0.25], ["O", "8f", 0.0782, 0.342, 0.0837], ["O", "8f", 0.1476, 0.0581, 0.6382], ["O", "8f", 0.1845, 0.4091, 0.4911]], "relaxed_in": "LDA", "starting_structure": "a measured one from the Crystallography Open Database", "before_relaxation": {"space_group": "C2/c", "cell": {"a": 13.169, "b": 7.987, "c": 9.048, "beta": 131.23}, "sites": [["Ba", "4e", 0, 0.1412, 0.25], ["H", "8f", 0.0321, 0.26, 0.8604], ["I", "8f", 0.1882, 0.4663, 0.6974], ["O", "4e", 0, 0.8015, 0.25], ["O", "8f", 0.0892, 0.343, 0.0969], ["O", "8f", 0.145, 0.0503, 0.6326], ["O", "8f", 0.1864, 0.4098, 0.5028]]}}, "values": {"volume_Å3_per_atom": 13.57, "density_g_per_cm3": 5.15, "formation_energy_eV_per_atom": -1.328, "band_gap_eV": 3.42, "least_direct_gap_eV": 3.48, "magnetic_order": "none"}, "measured": ["Measured at an unlisted temperature: a = 13.169 Å, b = 7.987 Å, c = 9.048 Å and β = 131.23° (Kellersohn et al., Acta Crystallographica B, 1992; COD 2100756). The relaxed volume is 9.0% smaller. In the measured cell, the relaxed fractional coordinates put every atom within 0.14 Å of its measured place."], "notes_on_the_results": {"notes": ["Relaxed Ba(IO₃)₂·H₂O: space group C2/c, 24 atoms in the primitive cell, 13.57 Å³ per atom, 5.15 g/cm³", "Neighbours: Ba has 11 O at 2.59 to 3.09 Å. H has 1 O at 0.99 Å, and faces 1 O at 1.65 Å (O–H···O 164°). I has 3 O (1 at 1.80, 1 at 1.81 and 1 at 1.84 Å) [IO₃ trigonal pyramid]. O1 has 2 H at 0.99 Å (114° apart) and 1 Ba at 2.59 Å. O2 has 1 H at 1.65 Å on another atom, 1 I at 1.84 Å and 1 Ba at 2.76 Å. O3 has 1 I at 1.80 Å and 2 Ba at 2.65 and 3.02 Å. O4 has 1 I at 1.81 Å and 2 Ba at 2.83 and 3.09 Å.", "Formation energy: −1.328 eV per atom, from bcc Ba (space group Im-3m), H₂ molecules, solid I₂ (space group Cmce) and O₂ molecules.", "Magnetism: no moments survive from a start with parallel spins.", "Band gap (LDA): 3.42 eV, indirect, from a point near k = (0.02, 0.56, −0.02) to the zone-boundary point k = (0.5, 0.5, 0). The least direct gap is 3.48 eV, at the zone-boundary point k = (0.5, 0.5, 0). Here k is in the reciprocal axes of the conventional cell."]}, "run_times": {"this_calculation": ["LDA single point (24 atoms, 3×3×3 k-mesh, spin-polarised): 8 s on 4 vCPUs (AMD EPYC).", "LDA single point (24 atoms, 5×5×5 k-mesh): 5 s on 16 vCPUs (AMD EPYC).", "LDA relaxation (24 atoms, 3×3×3 k-mesh, 9 steps): 8 s on 16 vCPUs (AMD EPYC).", "LDA single point with band energies (24 atoms, 3×3×3 k-mesh, bands at 77 k-points): 8 s on 16 vCPUs (Intel Xeon).", "LDA single point with band energies, 2 runs (24 atoms, 3×3×3 k-mesh): 7 s (bands at 22 k-points) and 8 s (bands at 15 k-points) on 4 vCPUs (AMD EPYC).", "Together these used 7.1 vCPU-minutes."]}}